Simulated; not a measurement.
{"formula": "InGaN2", "space_group": "I-42d", "property": "point defect", "of": {"defect": "Ga vacancy"}, "method": {"name": "HSE06 supercell at one k-point, with the atoms held where r²SCAN left them after a search in PBEsol, and corrected for its size", "program": "VASP 6.6.1, with our DFT code for the band gap and the permittivities, and pydefect 0.10.1 for the correction", "known_error": "This sort of defect wasn't checked systematically, but donors' levels deeper than 0.1 eV were 0.3 eV from measured ones on average, and anion vacancies' 0.5 eV."}, "notes": ["Charges from +3 to −3 were calculated, in a supercell of 64 atoms whose images lie 9.5 Å apart. There, at one mean-value k-point, away from Γ, VASP relaxed 44 defect structures with PBEsol, and then, with r²SCAN, the best at each charge that the defect held. A relaxation stops, often at its first step in the second functional, once it is predicted to gain under 4 meV more in the first or 8 meV in the second, and that gain is counted. One that runs out of steps may have up to 50 meV left. The size correction (after Kumagai and Oba) uses a static permittivity of 12.0 to 12.3 by axis.", "VASP then ran HSE06 on six of the defect's structures and on the perfect cell, with the atoms held. Those are the states that were stable in r²SCAN or might become so, and the hybrid hasn't tested any other charge. The valence-band top is the perfect cell's highest level, moved by r²SCAN's step from its k-point to the true top, and the gap of 1.5 eV is HSE06's by our DFT code.", "At a charge of −1 or above, the vacancy's holes can bond the anions around it in many ways. So further starting structures brought those anions together, or moved one towards the empty site. The most promising new structures, if any, were also relaxed in r²SCAN, and count where it finds them clearly lower. A still lower one isn't ruled out.", "A shallow level's depth isn't the hybrid's own, since the model takes its mass and permittivity from the study in r²SCAN."], "caution": "Some of these results are doubtful; see the notes after them.", "values": {"host_band_gap_eV": 1.5, "stable_charges": [3, 1, 0], "transition_levels": [{"charges": "+3/+1", "above_valence_band_eV": 0.7, "below_conduction_band_eV": 0.79}, {"charges": "+1/0", "above_valence_band_eV": 1.49, "below_conduction_band_eV": 0.01, "kind": "shallow donor"}]}, "structure": {"cell": {"a": 4.771, "c": 9.364}, "sites": [["In", "4a", 0, 0, 0], ["Ga", "4b", 0, 0, 0.5], ["N", "8d", 0.2863, 0.25, 0.125]], "relaxed_in": "r²SCAN", "starting_structure": "a calculated one from the Alexandria database"}, "ground_state": {"method": "r²SCAN", "program": "our DFT code", "energy_above_hull_meV_per_atom": 33, "magnetic_order": "none"}, "notes_on_the_results": {"notes": ["As the Fermi level rises through the gap, the defect's charge goes from +3 to +1, then 0. (+3/+1) lies 0.70 eV above the valence-band top and 0.79 eV below the conduction-band bottom. It takes more than one electron at once (negative U), and there the charge +2 lies 0.15 eV higher. (+1/0) is shallow: no deeper state of its electron was found, and a hydrogen-like model with a calculated band mass of 0.11 free-electron masses binds it by roughly 0.01 eV. No negative state was found to be stable in the gap (though the crossing (+1/−1) lies only 0.39 eV inside the conduction band).", "Counting from the valence-band top, the study from r²SCAN's energies, in the same gap, has (+3/+1) at 0.77 eV; (+1/0) shallow, about 0.01 eV from the conduction-band bottom by a hydrogen-like model.", "At a charge of +1, one N atom nearby moves 2.1 Å, into the empty site, and then has 2 N at 1.28 to 1.39 Å, while one other N atom moves 2.1 Å towards the site, and 4 atoms have between them formed 3 N–N bonds of 1.28 to 1.41 Å. At a charge of +3, one N atom nearby moves 2.5 Å, into the empty site, and then has 3 N at 1.38 Å.", "At a charge of +1, HSE06 leaves a force of 1.6 eV/Å, net of any in the perfect cell, on an atom, so that state might gain up to some tenths of an eV by relaxing.", "At a charge of +3 it has in effect become N on Ga's site beside a vacancy of N. No barrier to that change was calculated, so a plain vacancy may persist, with other levels. Only the nearest neighbours are listed, so longer bonds may be left out.", "The remaining notes are on the crystal's structure and ground state.", "At its size, the gap in r²SCAN is typically 20 to 40% too narrow, by our tests, and can be under half the real one."]}, "run_times": {"this_property": ["Our DFT code, r²SCAN single point (8 atoms, 5×5×5 k-mesh): 7 s on 4 vCPUs (AMD EPYC).", "Our DFT code, HSE06 single point (8 atoms, 147 k-points): 8.5 min on 16 vCPUs (AMD EPYC).", "Our DFT code, r²SCAN single point with band energies (8 atoms, 6×6×6 k-mesh, bands at 4 k-points): 8 s on 4 vCPUs (AMD EPYC).", "Our DFT code, r²SCAN DFPT Γ-point phonons, permittivity and Born charges with their ground state (8 atoms, 400 k-points, further k-points of its own for the field's response): 30 s on 16 vCPUs (AMD EPYC).", "pydefect, finite-size charge corrections, 53 runs: 2 to 4 s each on 4 vCPUs, summing to 2.2 min.", "Its runs, timed or not, include those on the perfect crystal, and the semilocal search for the defect's structures."]}}